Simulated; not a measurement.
{"formula": "VMoAu", "space_group": "C2/m", "property": "Mössbauer parameters", "of": {"nucleus": "197Au"}, "method": {"name": "r²SCAN", "program": "dft", "known_error": "Those of linear gold(I) were 11 to 38% too small, and those of square-planar gold(III) up to 1.9 mm/s off, most of all where the measured one is near zero. These runs use the DFT code's usual PAW data, as the ground state did."}, "notes": ["The hyperfine field rests on the calculated magnetic order, leaves out its orbital and dipolar parts, which can be as large, and isn't given as a value. It has hardly been tested at this nucleus, and may be several times off.", "Spin–orbit coupling is left out, which can move the gradients at and beside Au. In our tests it moved some heavy elements' by next to nothing, and Bi's in Bi₂Se₃ by over half.", "The gradients are those of the magnetic state, whose order, uneven filling of the orbitals or slight distortion can give a site a gradient or an asymmetry that the structure's symmetry forbids.", "Where the asymmetry is near 1, the signs and Vzz's axis say little.", "The remaining notes are on the crystal's structure and ground state.", "A non-collinear magnetic order, of which none was calculated, may be lower."], "caution": "The crystal's structure or ground state is in some doubt; see the notes after the results.", "values": {"sites": {"Au": {"isomer_shift_mm_per_s": null, "quadrupole_splitting_mm_per_s": -1.38, "Vzz_1e21_V_per_m2": -11.6, "asymmetry": 0.87, "Vzz_axis": "along a", "contact_hyperfine_field_T": null}}}, "structure": {"cell": {"a": 4.449, "b": 3.187, "c": 13.39, "beta": 94.81}, "sites": [["V", "4i", 0.189, 0, 0.2592], ["Mo", "4i", 0.2711, 0, 0.5829], ["Au", "4i", 0.2845, 0, 0.906]], "relaxed_in": "r²SCAN", "starting_structure": "a calculated one from the Alexandria database"}, "ground_state": {"method": "r²SCAN", "program": "dft", "energy_above_hull_meV_per_atom": 109, "magnetic_order": "antiferromagnetic"}, "notes_on_the_results": {"notes": ["The parameters are for atoms at rest. Velocities are for the γ ray of 77.3 keV. The splitting has the sign of eQVzz, for the ground level's tabulated quadrupole moment Q of +547 mb (Stone, IAEA, INDC(NDS)-0833, 2021).", "At Au the isomer shift comes out as +2.17 mm/s.", "At Au the calculation gives a contact hyperfine field of size 42.6 T.", "By Löwdin's projections in the DFT code, Au's d orbitals hold 9.69 electrons, and dxy + dx²−y² − (dxz + dyz)/2 − dz² is +0.01, with z along the axis of Vzz. These counts move charge from anions to cations, so they compare only between sites with like neighbours, and to about 0.03 electron. A positive imbalance makes Vzz more positive, but uneven p orbitals, which aren't counted, often outweigh it.", "The isomer shift is against a source in Pt, from the density at the nucleus by a straight line that is fitted to the measured shifts of 12 sites. It misses those by nearly a fifth of their range, so the shift isn't given as a value.", "The remaining notes are on the crystal's structure and ground state.", "Only some starts reach its moments, and DFT often gives such a metal moments that the real one lacks, so this one's may not be real."]}, "run_times": {"this_property": ["r²SCAN single point with electric field gradients (12 atoms, 960 k-points, spin-polarised): 74 s on 16 vCPUs (Intel Xeon).", "r²SCAN single point with electric field gradients on a coarser k-mesh as a check (12 atoms, 486 k-points, spin-polarised): 70 s on 16 vCPUs (Intel Xeon).", "r²SCAN single point (12 atoms, 486 k-points, spin-polarised): 54 s on 16 vCPUs (AMD EPYC).", "Together these used 53 vCPU-minutes."]}}